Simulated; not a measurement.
{"formula": "Na6GaAs3", "space_group": "P-1", "property": "spin–orbit splittings at the band edges", "method": {"name": "r²SCAN with spin–orbit coupling", "program": "dft", "known_error": "In our tests on 11 semiconductors with no atom heavier than tellurium, r²SCAN's split-off energies were typically 5% under the measured ones (in Carrier and Wei, arXiv:cond-mat/0403409), while its gaps are usually too narrow, and its spin splittings have had only one test against measurement (Sakano et al., arXiv:1205.3005)."}, "notes": ["The bands, and so the gap, were made self-consistent with spin–orbit coupling, with no atom moved.", "The crystal has an inversion, which with time reversal keeps every level twofold, so no band's spins are split.", "The remaining notes are on the crystal's structure and ground state.", "The gap in r²SCAN is typically 20 to 30% too narrow, by our tests."], "structure": {"cell": {"a": 8.112, "b": 8.173, "c": 17.173, "alpha": 94.27, "beta": 95.11, "gamma": 119.7}, "sites": [["Na", "2i", 0.0209, 0.3269, 0.0664], ["Na", "2i", 0.0465, 0.7286, 0.3028], ["Na", "2i", 0.0982, 0.0766, 0.1958], ["Na", "2i", 0.1648, 0.4745, 0.4329], ["Na", "2i", 0.2129, 0.9278, 0.6981], ["Na", "2i", 0.2257, 0.2272, 0.5587], ["Na", "2i", 0.2483, 0.8741, 0.5013], ["Na", "2i", 0.2876, 0.6558, 0.8021], ["Na", "2i", 0.3143, 0.0174, 0.0595], ["Na", "2i", 0.3643, 0.7423, 0.1953], ["Na", "2i", 0.3736, 0.6246, 0.999], ["Na", "2i", 0.4465, 0.4659, 0.3067], ["Ga", "2i", 0.2912, 0.2931, 0.8739], ["Ga", "2i", 0.4525, 0.122, 0.3744], ["As", "2i", 0.0092, 0.3197, 0.8816], ["As", "2i", 0.15, 0.1117, 0.3801], ["As", "2i", 0.2366, 0.5922, 0.618], ["As", "2i", 0.3052, 1.005, 0.8821], ["As", "2i", 0.4094, 0.4135, 0.1309], ["As", "2i", 0.4457, 0.8206, 0.3711]], "relaxed_in": "r²SCAN", "starting_structure": "a calculated one from the Open Quantum Materials Database"}, "values": {"r²SCAN_gap_without_the_coupling_eV": 1.15, "r²SCAN_gap_with_the_coupling_eV": 1.11, "valence_top_at": "Γ", "conduction_bottom_at": "Γ", "valence_spin_splitting_meV": 0, "valence_spin_splitting_coefficient_α_eV_Å": 0, "conduction_spin_splitting_meV": 0, "conduction_spin_splitting_coefficient_α_eV_Å": 0}, "ground_state": {"method": "r²SCAN", "program": "dft", "energy_above_hull_meV_per_atom": 0, "magnetic_order": "none"}, "notes_on_the_results": {"notes": ["Without the coupling, neither edge is a threefold level that lies clear of the other bands, so no split-off energy is given."]}, "run_times": {"this_property": ["r²SCAN+SOC single point with band energies (40 atoms, 12 k-points, with a search for the band edges over many further k-points): 51 s on 16 vCPUs (Intel Xeon)."]}}